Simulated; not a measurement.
{"formula": "Pd3Si", "space_group": "Pnma", "property": "relaxed structure and ground state", "method": {"name": "vdW-DF2", "program": "VASP 6.6.1", "in_general": "The crystal is relaxed with density functional theory in VASP, a plane-wave PAW code, using vdW-DF2, a nonlocal van der Waals functional, with spin. DFT starts from a learned potential's guess (PET-MAD or PET-OMat) where that lies near the starting structure, and from the starting structure too where the guess goes far. A few collinear magnetic orders are tried wherever a moment survives, and the relaxation keeps the starting symmetry unless such an order lowers it. All this is at 0 K, for perfectly ordered crystals, without zero-point energy, spin–orbit coupling or a Hubbard U. VASP gives the energies, forces and stresses, and our own optimiser moves the atoms and the cell, with the stress corrected for the finite cutoff."}, "structure": {"cell": {"a": 6.04, "b": 7.829, "c": 5.533}, "sites": [["Pd", "4c", 0.0075, 0.25, 0.1063], ["Pd", "8d", 0.1755, 0.0563, 0.6769], ["Si", "4c", 0.39, 0.25, 0.9711]], "relaxed_in": "vdW-DF2", "starting_structure": "a calculated one from the Materials Project", "before_relaxation": {"space_group": "Pnma", "cell": {"a": 5.823, "b": 7.556, "c": 5.292}, "sites": [["Pd", "4c", 0.0054, 0.25, 0.0965], ["Pd", "8d", 0.1783, 0.0521, 0.6769], ["Si", "4c", 0.394, 0.25, 0.9701]]}}, "values": {"volume_Å3_per_atom": 16.35, "density_g_per_cm3": 8.82, "formation_energy_eV_per_atom": -0.408, "band_gap_eV": 0.0, "magnetic_order": "none"}, "notes_on_the_results": {"notes": ["Relaxed Pd₃Si: space group Pnma, 16 atoms in the primitive cell, 16.35 Å³ per atom, 8.82 g/cm³", "Neighbours: Pd1 has 2 Si at 2.43 and 2.44 Å (125° apart) and 8 Pd at 2.90 to 3.09 Å. Pd2 has 3 Si (1 at 2.44, 1 at 2.57 and 1 at 2.68 Å) and 10 Pd at 2.90 to 3.13 Å. Si has 8 Pd at 2.43 to 2.68 Å. The shortest Si–Si distance is 3.89 Å.", "DFT ends in this structure both from the starting structure and from a learned potential's guess.", "Formation energy: −0.408 eV per atom, from fcc Pd (space group Fm-3m, ferromagnetic in vdW-DF2, unlike the real metal) and Si (space group Fd-3m).", "Magnetism: no moments. No lower state came from starting with parallel spins.", "Band gap (vdW-DF2): none, so it is a metal. Its electrons could fill whole bands, but these overlap the next by at least 0.70 eV. The density of states at the Fermi level, averaged over about 0.1 eV, is 0.28 per eV per atom."]}, "run_times": {"this_calculation": ["VASP, vdW-DF2 single point, 5 runs (16 atoms): from 80 s (24 k-points, spin-polarised, light settings) to 3.0 min (200 k-points) on 32 vCPUs, summing to 11 min.", "The learned potential PET-OMat, finite-difference Hessian to precondition DFT's relaxation, 4 runs (16 atoms): 10 to 13 s each on 4 vCPUs (AMD EPYC), summing to 44 s.", "VASP, vdW-DF2 relaxation, 4 runs (16 atoms): from 5.8 min (72 k-points, 3 steps) to 21 min (72 k-points, 9 steps) on 32 vCPUs (AMD EPYC), summing to 46 min.", "VASP, vdW-DF2 single point with band energies (16 atoms, 180 k-points, bands at 434 k-points): 16 min on 32 vCPUs (AMD EPYC).", "Together these used 39 vCPU-hours."]}}